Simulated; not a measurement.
{"formula": "CaAu2F8", "space_group": "I422", "property": "dielectric response", "method": {"name": "r²SCAN perturbation theory, at 0 K", "program": "dft", "known_error": "In our tests against measurements, in r²SCAN, electronic permittivities under 5, in transition metals' compounds, were typically 10% off (4 crystals), and static ones under 20 were 4% off (85, mostly measured at room temperature)."}, "notes": ["The indices and the reflectance, at normal incidence, hold well below the gap and above the vibrations, and the polarisability is by Clausius and Mossotti's relation. A single permittivity is a mean over directions, and the single index and the reflectance follow from the mean electronic permittivity. The principal indices are listed lowest first, and the birefringence is their spread.", "Tensors have x along a and y in the plane of a and b, and a Born tensor is that of the atom at its site's listed position, with a row for each direction of the field.", "The listed frequencies are harmonic, at Γ and transverse, with each degenerate set given once. Stability away from Γ wasn't calculated.", "The static permittivity is for a cell that keeps its shape, so it leaves out any part from a piezoelectric strain.", "The values leave out spin–orbit coupling.", "The remaining notes are on the crystal's structure and ground state.", "In our tests on compounds of Rh, Ir, Pd, Pt or Au with oxygen or a halogen, the gap in r²SCAN was typically 30 to 50% narrower than HSE06's, which may itself be too wide."], "caution": "The crystal's structure or ground state is in some doubt; see the notes after the results.", "values": {"static_permittivity": 4.65, "electronic_permittivity": 2.55, "ionic_permittivity": 2.11, "refractive_index": 1.6, "principal_refractive_indices": [1.577, 1.577, 1.633], "birefringence": 0.055, "reflectance_below_the_gap": 0.053, "electronic_polarisability_Å3_per_formula_unit": 13.5, "static_permittivity_tensor": [[4.44, 0, 0], [0, 4.44, 0], [0, 0, 5.08]], "electronic_permittivity_tensor": [[2.49, 0, 0], [0, 2.49, 0], [0, 0, 2.67]], "born_charges_e": [{"site": "Ca", "mean": 2.69, "tensor": [[2.5, 0, 0], [0, 2.5, 0], [0, 0, 3.06]]}, {"site": "Au", "mean": 2.31, "tensor": [[2.21, 0.74, 0], [0.74, 2.21, 0], [0, 0, 2.52]]}, {"site": "F", "mean": -0.91, "tensor": [[-0.69, 0.34, -0.26], [0.23, -1.04, 0.55], [-0.18, 0.58, -1.01]]}], "infrared_active_frequencies_cm-1": [94, 109, 163, 164, 188, 235, 242, 253, 284, 549, 570, 573], "permittivity_that_each_adds": [0.18, 0.0, 0.02, 0.15, 0.28, 0.23, 0.26, 0.22, 0.37, 0.01, 0.22, 0.17], "other_optical_frequencies_cm-1": [53, 138, 207, 228, 238, 269, 282, 568, 578, 583], "highest_polar_longitudinal_frequency_cm-1": 631}, "structure": {"cell": {"a": 5.62, "c": 10.505}, "sites": [["Ca", "2a", 0, 0, 0], ["Au", "4d", 0, 0.5, 0.25], ["F", "16k", 0.1642, 0.3173, 0.8793]], "relaxed_in": "r²SCAN", "starting_structure": "a calculated one, made by putting other elements into a structure from the Materials Project or the Crystallography Open Database and relaxing it with the learned potential PET-OMat"}, "ground_state": {"method": "r²SCAN", "program": "dft", "energy_above_hull_meV_per_atom": 15, "magnetic_order": "none"}, "notes_on_the_results": {"notes": ["Of the 2.11 that the ions add to the mean permittivity, 0.37 comes from the vibration at 284 cm⁻¹ (kinetic energy 74% F and 21% Ca), 0.28 from that at 188 cm⁻¹ (61% Ca, 25% F and 15% Au) and 0.26 from that at 242 cm⁻¹ (80% F and 16% Ca). The lowest vibration that adds 0.1 or more is at 94 cm⁻¹ (81% Au and 18% F), and adds 0.18. The polar vibrations' mean frequency, weighted by what each adds and taken over inverse squares, is 200 cm⁻¹.", "The lowest optical vibration's kinetic energy is 68% Au and 32% F, and the highest one's 100% F.", "The remaining notes are on the crystal's structure and ground state.", "The crystal lies 15 meV per atom above another structure of this formula, one built by analogy with a form of CdAu₂F₈, in space group P4/mcc."]}, "run_times": {"this_property": ["r²SCAN DFPT Γ-point phonons, permittivity and Born charges with their ground state (11 atoms, 5×5×5 k-mesh, further k-points of its own for the field's response): 25 s on 16 vCPUs (AMD EPYC)."]}}